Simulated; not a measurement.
{"formula": "Ti3AuC", "space_group": "Pm-3m", "property": "relaxed structure and formation energy", "method": {"name": "r²SCAN", "program": "our DFT code", "known_error": "On alloys and other crystals with few anions or none in our tests, it missed measured formation enthalpies by 0.05 eV per atom and volumes by 1.5% on average. Its competing phases and elements may have used one too. Put on one zero, their energies agreed within 0.13 meV per atom in nine of ten, but about one magnetic run in fifty ended in another state."}, "notes": ["A learned potential took the relaxation's first steps, and DFT finished it. No distortion of lower symmetry was looked for, except any that an order of spins or orbitals brings, so the crystal may be unstable against one.", "The values with spin–orbit coupling rest on a further run, with no atom moved. All the others leave it out. In our tests on six compounds, our DFT code and VASP differed by 0.01 eV per atom on average in the coupling's effect on the formation energy.", "The hull is built from a list of measured and predicted phases of these elements, in the same method. Most of those were relaxed by a learned potential and then loosely by DFT, which in a few left the potential's cell as it was.", "In our tests the cohesive energies of 22 transition metals missed by 0.4 eV per atom on average, and a compound carries its elements' errors in proportion.", "The states at the Fermi level are averaged over about 0.1 eV.", "The formation energy is relative to ω-Ti (lower in r²SCAN than its usual form), fcc Au and graphite."], "structure": {"cell": {"a": 4.163}, "sites": [["Ti", "3c", 0, 0.5, 0.5], ["Au", "1a", 0, 0, 0], ["C", "1b", 0.5, 0.5, 0.5]], "relaxed_in": "r²SCAN", "before_relaxation": {"source": "a calculated one from the Alexandria database", "space_group": "Pm-3m", "cell": {"a": 4.186}, "sites": [["Ti", "3c", 0, 0.5, 0.5], ["Au", "1a", 0, 0, 0], ["C", "1b", 0.5, 0.5, 0.5]]}}, "values": {"formation_energy_eV_per_atom": -0.722, "energy_above_hull_meV_per_atom": 0, "cohesive_energy_eV_per_atom": 5.74, "band_gap_eV": 0.0, "states_at_fermi_level_per_eV_per_atom": 0.38, "unenhanced_sommerfeld_coefficient_mJ_per_K2_per_mol_of_atoms": 0.89, "density_g_per_cm3": 8.11, "volume_Å3_per_atom": 14.43, "magnetic_order": "none", "formation_energy_with_spin_orbit_eV_per_atom": -0.743, "band_gap_with_spin_orbit_eV": 0.0, "states_at_fermi_level_with_spin_orbit_per_eV_per_atom": 0.38, "dimensions_of_bonding": 3, "is_polar": false, "nearest_neighbours_Å": {"Ti–C": 2.08, "Ti–Au": 2.94}, "neighbours": {"Ti": "2 C at 2.08 Å (180° apart), 8 Ti at 2.94 Å and 4 Au at 2.94 Å", "Au": "12 Ti at 2.94 Å [cuboctahedron]", "C": "6 Ti at 2.08 Å [CTi₆ octahedron]"}, "lowest_mixture_of_other_formulas": [{"formula": "Ti3C2", "space_group": "Fddd", "share_of_atoms": 0.5, "formation_energy_eV_per_atom": -0.903, "structure_is_from": "Alexandria"}, {"formula": "TiAu", "space_group": "Pmma", "share_of_atoms": 0.3, "formation_energy_eV_per_atom": -0.478, "structure_is_from": "the Materials Project"}, {"formula": "Ti3Au", "space_group": "Pm-3n", "share_of_atoms": 0.2, "formation_energy_eV_per_atom": -0.387, "structure_is_from": "the Materials Project"}], "energy_above_that_mixture_meV_per_atom": -49}, "notes_on_the_results": {"notes": ["Another structure of this formula, one built by analogy with a form of Ti₃NiC, in space group Cmcm, lies 30 meV per atom above the crystal.", "The relaxed crystal is itself among the listed phases, one from Alexandria.", "No lower state came from starting with parallel spins."]}, "run_times": {"relaxation_and_ground_state": ["The learned potential PET-MAD, first guess at the structure, which DFT may not use (5 atoms): 9 s on 4 vCPUs (Intel Xeon).", "Our DFT code, r²SCAN single point, 5 runs (5 atoms): from 5 s (500 k-points, light settings) to 7 s (1,372 k-points) on 4 vCPUs (AMD EPYC), summing to 31 s.", "Our DFT code, r²SCAN relaxation (5 atoms, 500 k-points, 5 steps): 7 s on 4 vCPUs (AMD EPYC).", "Our DFT code, r²SCAN single point with band energies (5 atoms, 686 k-points, bands at 118 k-points): 9 s on 4 vCPUs (AMD EPYC).", "Our DFT code, r²SCAN single point with density of states (5 atoms, 256 k-points, 2,048-point k-mesh for the density of states): 6 s on 4 vCPUs (AMD EPYC).", "Our DFT code, r²SCAN+SOC single point with density of states (5 atoms, 256 k-points, 2,048-point k-mesh for the density of states): 12 s on 4 vCPUs (AMD EPYC).", "Together these used 4.9 vCPU-minutes."]}}